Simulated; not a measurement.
{"formula": "K4AgZn3F12", "space_group": "Im-3m", "property": "relaxed structure and formation energy", "method": {"name": "r²SCAN", "program": "dft", "known_error": "On oxides and halides in our tests, it missed measured formation enthalpies by 0.07 eV per atom and volumes by 1% on average. Its competing phases and elements may have used any of our builds. Put on one zero, their energies agreed within 0.13 meV per atom in nine of ten, but about one magnetic run in fifty ended in another state."}, "notes": ["A learned potential took the relaxation's first steps, and DFT finished it. No distortion of lower symmetry was looked for, except any that an order of spins or orbitals brings, so the crystal may be unstable against one.", "The hull is built from a list of measured and predicted phases of these elements, in the same method. Most of those were relaxed by a learned potential and then loosely by DFT, which in a few left the potential's cell as it was.", "In our tests the cohesive energies of 22 transition metals missed by 0.4 eV per atom on average, and a compound carries its elements' errors in proportion.", "A label such as F1 counts that element's sites, in the structure's order.", "The formation energy is relative to bcc K, fcc Ag, hcp Zn and F₂ molecules.", "Our list of phases has no other structure of this formula, so none was compared.", "r²SCAN can choose the wrong magnetic order, or give one to a crystal that really has none."], "caution": "Some of these results are doubtful; see the notes after them.", "structure": {"cell": {"a": 8.253}, "sites": [["K", "8c", 0.25, 0.25, 0.25], ["Ag", "2a", 0, 0, 0], ["Zn", "6b", 0, 0.5, 0.5], ["F", "12d", 0.25, 0, 0.5], ["F", "12e", 0.2635, 0, 0]], "relaxed_in": "r²SCAN", "before_relaxation": {"source": "a calculated one from the Alexandria database", "space_group": "Im-3m", "cell": {"a": 8.41}, "sites": [["K", "8c", 0.25, 0.25, 0.25], ["Ag", "2a", 0, 0, 0], ["Zn", "6b", 0, 0.5, 0.5], ["F", "12d", 0.25, 0, 0.5], ["F", "12e", 0.2651, 0, 0]]}}, "values": {"formation_energy_eV_per_atom": -2.616, "energy_above_hull_meV_per_atom": 22, "cohesive_energy_eV_per_atom": 3.68, "band_gap_eV": 0.23, "density_g_per_cm3": 4.07, "volume_Å3_per_atom": 14.05, "magnetic_order": "antiferromagnetic", "kind_of_order_is_decided_in_this_method": true, "net_moment_μB_per_formula_unit": 0.0, "dimensions_of_bonding": 3, "is_polar": false, "nearest_neighbours_Å": {"Zn–F": 1.95, "Ag–F": 2.17, "K–F": 2.92}, "neighbours": {"K": "12 F at 2.92 Å [KF₁₂ cuboctahedron]", "Ag": "6 F at 2.17 Å [AgF₆ octahedron]", "Zn": "6 F (2 at 1.95 and 4 at 2.06 Å) [ZnF₆ octahedron]", "F1": "2 Zn at 2.06 Å (180° apart) and 4 K at 2.92 Å", "F2": "1 Zn at 1.95 Å, 1 Ag at 2.17 Å (Zn–F–Ag 180°) and 4 K at 2.92 Å"}, "shortest_distances_of_other_pairs_Å": {"K–Ag": 3.57, "K–Zn": 3.57}, "lowest_mixture_of_other_formulas": [{"formula": "KZnF3", "space_group": "Pm-3m", "share_of_atoms": 0.75, "formation_energy_eV_per_atom": -2.836, "structure_is_from": "the Materials Project"}, {"formula": "KAgF3", "space_group": "Pnma", "share_of_atoms": 0.25, "formation_energy_eV_per_atom": -2.045, "structure_is_from": "the Materials Project"}], "energy_above_that_mixture_meV_per_atom": 22}, "notes_on_the_results": {"notes": ["Through its 6 F, Ag shares corners with 6 Zn. Through its 6 F, Zn shares corners with 2 Ag and 4 Zn (Zn–F–Zn 180°). That count leaves out K.", "The starting structure's symmetry leaves electrons in a partly filled degenerate level, so strains that split it were tried too, and led to this state.", "A distortion to a lower symmetry strains the crystal by up to 1.5% and shifts atoms by up to 0.07 Å, which is averaged out in the structure that is given. Before that averaging, Ag has 6 F (2 at 2.07 and 4 at 2.23 Å).", "Whether the band gap is direct is left open, since the calculated cell, of 40 atoms, is nearly 8 copies of a smaller one, whose bands it folds together.", "Without a U, the gap in r²SCAN of a compound with moments on an open d shell can be several times too narrow."]}, "run_times": {"relaxation_and_ground_state": ["The learned potential PET-MAD, first guess at the structure, which DFT may not use (20 atoms): 16 s on 4 vCPUs (AMD EPYC).", "r²SCAN single point, 13 runs (20 atoms): from 10 s (5×5×5 k-mesh, light settings) to 34 s (96 k-points, spin-polarised, light settings) on 4 vCPUs (Intel Xeon), summing to 4.8 min.", "r²SCAN single point, 9 runs (spin-polarised): from 13 s (20 atoms, 7×7×7 k-mesh) to 1.8 min (40 atoms, 256 k-points) on 16 vCPUs, summing to 4.5 min.", "r²SCAN relaxation, 3 runs (20 atoms, spin-polarised): from 10 s (6×6×6 k-mesh, 2 steps) to 54 s (192 k-points, 12 steps) on 16 vCPUs, summing to 74 s.", "r²SCAN single point with band energies, 2 runs (40 atoms, 96 k-points, spin-polarised): 48 s (bands at 88 k-points) and 83 s (bands at 27 k-points) on 16 vCPUs.", "Together these used 2.5 vCPU-hours."]}}